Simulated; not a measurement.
{"material": "Fm-3m PrH₂(110) on Cmcm HfSi₂(021)", "family": "joints between two conductors", "design": {"substrate": "HfSi2", "film": "PrH2", "fit": 1}, "method": "One abrupt interface between two stoichiometric slabs in vacuum, at 0 K, with the film strained to the substrate. Indices are on the axes of each space group's standard setting. Each crystal was relaxed beforehand in r²SCAN+rVV10 in VASP. The learned potential PET-MAD ranked its faces and endings, and with D3 chose the arrangement, and but for magnetic metals and some other magnets set the film's thinning and inner displacements and each slab's far face, which DFT holds as they are. r²SCAN+rVV10 in our DFT code (PAW, 480 eV, dipole correction) relaxed up to 6 Å on each side of the interface, and the same atoms of each slab alone, for up to three pairs of endings. The values are those of the pair with the highest work of separation less the cost of its two cuts, which is the potential's less what the bare slabs gain in DFT.", "check_against_measurements": {"summary": "The works were compared with published values for 30 pairs. The 6 pairs of solid elements, whose values rest on estimated surface energies, were 0.27 J/m² off (root mean square), but the 24 of a metal on a carbide, nitride or boride, mostly measured as liquid drops and then raised by 28% (the median by which the solid metals' calculated surface energies exceed their liquids' measured surface tensions), were 1.3 J/m² too high on average, and their differences hardly beat predicting none (1.15 against 1.26 J/m²). The work functions of 41 faces, nearly all of elements, were 0.31 eV off, and 0.11 eV too low on average. Works between other compounds, and the distance, are unchecked. About a fifth of the library was added after this comparison: most of its magnets, ordered alloys and semimetals, every crystal of over 24 atoms, and those with Pr, Nd or a noble gas.", "properties": {"work of separation": {"bar": "missed, with an error in a change of 1.18 J/m², against a bar of 0.45 and 1.44 for predicting no change", "least_change_taken_as_resolved": "1.45 J/m²"}, "contact potential": {"bar": "missed, with an error in a change of 0.41 eV, against a bar of 0.30 and 0.82 for predicting no change", "least_change_taken_as_resolved": "0.45 eV"}}}, "warnings": ["The 4f electrons of Pr are held in the core, as for a trivalent atom, by pslibrary's PAW files with an added f projector that was set by agreement with VASP.", "Nothing tests how far the two crystals would react in time, or whether this interface could be grown. Other faces, endings or oxygen contents can give very different values."], "substrate": {"formula": "HfSi2", "space_group": "Cmcm", "lattice_lengths_A": [3.649, 14.542, 3.638], "face": "(021)", "cells_in_the_ending": 1, "outer_planes_before_relaxing": "Si, Si at 0.3 Å, Hf₂ at 1.2 Å, Si at 2.0 Å", "on_the_relaxed_bare_face": "each element's outermost atom lies at a depth of 0.0 Å for Si and 1.1 Å for Hf", "bare_work_function_eV": 4.87}, "film": {"formula": "PrH2", "space_group": "Fm-3m", "lattice_lengths_A": [5.542, 5.542, 5.542], "face": "(110)", "cells_in_the_ending": 1, "outer_planes_before_relaxing": "PrH₂, PrH₂ at 2.0 Å", "on_the_relaxed_bare_face": "each element's outermost atom lies at a depth of 0.0 Å for H and 0.2 Å for Pr", "note": "The lattice lengths are the unstrained crystal's, and the bare levels the strained film's.", "bare_work_function_eV": 1.9}, "fit": "4 cells of PrH₂(110) on 3 of HfSi₂(021), with [1-11] along [31-2], in 89.0 Å² and 144 atoms; the film is strained by +3.8% and −1.2% in the plane and −0.1% along its normal", "values": {"work_of_separation_J_per_m2": 1.43, "shortest_distance_across_A": 2.5, "contact_potential_eV": -2.97}, "standard_errors": {}, "definitions": {"work_of_separation_J_per_m2": "The energy to part the interface into two relaxed slabs, with the film still strained.", "shortest_distance_across_A": "The shortest distance between an atom of the substrate and one of the film.", "contact_potential_eV": "The film's work function less the substrate's, on the bare faces that join."}, "search": ["the learned potential PET-MAD, with D3's dispersion, relaxed 32 placings, and has a work of separation of 1.83 J/m² for this one", "HfSi₂ ends, before relaxing and in one cell of its face, in Si, Si at 0.3 Å, Hf₂ at 1.2 Å, Si at 2.0 Å", "PrH₂ ends, before relaxing and in one cell of its face, in PrH₂, PrH₂ at 2.0 Å", "the potential has no spin, and was given La in place of Pr"], "other_endings": [], "bonding": "shortest distance across 2.50 Å (H–Si, the film's atom first); contacts within 1.17 times their covalent radii and 0.7 Å of both atoms' shortest: Pr–Si 7.9 per nm² at 2.95–3.45 Å, Pr–Hf 3.4 per nm² at 3.43–3.65 Å", "structure": {"cell_A": [[5.474, 8.13, 0.0], [-5.474, 8.13, 0.0], [0.0, 0.0, 38.4]], "symbols": "Si Si Hf Hf Si Si Si Si Hf Hf Si Si Si Si Hf Hf Si Si Si Si Hf Hf Si Si Si Si Hf Hf Si Si Si Si Hf Hf Si Si Si Si Hf Hf Si Si Si Si Hf Hf Si Si Si Si Hf Hf Si Si Si Si Hf Hf Si Si Si Si Hf Hf Si Si Si Si Hf Hf Si Si Pr H H Pr H H Pr H H Pr H H Pr H H Pr H H Pr H H Pr H H Pr H H Pr H H Pr H H Pr H H Pr H H Pr H H Pr H H Pr H H Pr H H Pr H H Pr H H Pr H H Pr H H Pr H H Pr H H Pr H H", "substrate_atoms": 72, "positions_from_the_learned_potential_A": [[0.0, 13.08, 6.96], [0.0, 9.31, 7.4], [-3.65, 6.69, 8.07], [1.82, 11.33, 8.24], [1.83, 8.61, 8.9], [0.0, 13.26, 9.29], [-0.0, 11.06, 10.21], [-3.65, 7.72, 10.63], [1.82, 13.17, 11.28], [1.82, 9.61, 11.55], [-0.0, 15.04, 12.21], [0.0, 11.67, 12.56], [-0.0, 9.47, 13.49], [-3.65, 6.09, 13.84], [1.83, 11.52, 14.5], [-0.0, 16.11, 14.77], [-0.0, 13.41, 15.41], [-0.01, 10.09, 15.83], [-3.65, 7.86, 16.73], [1.83, 12.55, 17.1], [1.82, 9.84, 17.72], [-0.03, 14.44, 17.92], [0.1, 11.86, 18.74], [0.05, 8.08, 19.18], [1.83, 4.95, 6.96], [-3.65, 9.31, 7.4], [3.65, 6.69, 8.07], [-1.82, 11.33, 8.24], [-1.82, 8.61, 8.9], [1.83, 5.13, 9.29], [1.82, 2.93, 10.21], [3.65, 7.72, 10.63], [-1.82, 13.17, 11.28], [-1.83, 9.61, 11.55], [1.82, 6.91, 12.21], [1.82, 3.54, 12.56], [-3.65, 9.47, 13.49], [3.65, 6.09, 13.84], [-1.83, 11.52, 14.5], [1.82, 7.97, 14.77], [1.83, 5.27, 15.41], [-3.66, 10.09, 15.87], [3.65, 7.9, 16.76], [-1.81, 12.51, 17.16], [-1.81, 9.82, 17.78], [1.82, 6.33, 17.86], [1.86, 3.74, 18.72], [-3.69, 8.03, 19.05], [-1.82, 4.95, 6.96], [3.65, 9.31, 7.4], [0.0, 6.69, 8.07], [-0.0, 3.2, 8.24], [0.0, 0.48, 8.9], [-1.82, 5.13, 9.29], [-1.82, 2.93, 10.21], [0.0, 7.72, 10.63], [0.0, 5.04, 11.28], [-0.0, 1.48, 11.55], [-1.82, 6.91, 12.21], [-1.82, 3.54, 12.56], [3.65, 9.47, 13.49], [0.0, 6.09, 13.84], [0.0, 3.39, 14.51], [-1.82, 7.98, 14.78], [-1.82, 5.28, 15.41], [3.67, 10.09, 15.84], [0.01, 7.93, 16.8], [-0.01, 4.38, 17.19], [-0.02, 1.69, 17.83], [-1.8, 6.34, 17.9], [-1.93, 3.76, 18.73], [3.65, 8.03, 19.11], [4.95, 7.92, 31.21], [0.75, 14.02, 31.42], [3.66, 9.95, 31.44], [2.21, 9.96, 29.44], [3.55, 7.93, 29.4], [-4.61, 7.93, 29.4], [4.95, 7.93, 27.39], [0.84, 1.83, 27.39], [3.57, 5.89, 27.39], [2.21, 9.95, 25.39], [3.56, 7.93, 25.38], [-4.62, 7.93, 25.38], [4.96, 7.93, 23.36], [0.84, 1.84, 23.33], [3.57, 9.95, 23.31], [2.19, 9.96, 21.14], [3.38, 7.95, 21.68], [-4.42, 7.92, 21.67], [-0.53, 11.99, 31.21], [0.75, 9.95, 31.42], [3.66, 5.89, 31.44], [2.21, 5.89, 29.44], [-1.92, 11.99, 29.4], [0.86, 11.99, 29.4], [-0.53, 11.99, 27.39], [0.84, 14.03, 27.39], [-1.9, 9.96, 27.39], [2.21, 5.9, 25.39], [-1.92, 11.99, 25.39], [0.86, 11.99, 25.38], [-0.53, 11.99, 23.37], [0.84, 14.02, 23.33], [3.58, 5.9, 23.33], [2.23, 5.92, 21.22], [-2.05, 12.03, 21.61], [1.04, 11.95, 21.7], [-0.53, 7.92, 31.21], [0.75, 5.89, 31.42], [-1.81, 9.95, 31.44], [-3.26, 9.96, 29.44], [-1.92, 7.93, 29.4], [0.86, 7.93, 29.4], [-0.53, 7.93, 27.39], [0.84, 9.96, 27.39], [-1.9, 5.89, 27.39], [-3.26, 9.96, 25.4], [-1.91, 7.92, 25.37], [0.84, 7.93, 25.36], [-0.54, 7.92, 23.32], [0.83, 9.95, 23.32], [-1.89, 9.96, 23.35], [-3.25, 9.99, 21.24], [-2.18, 7.88, 21.71], [1.13, 7.93, 21.76], [-0.53, 3.86, 31.21], [0.75, 1.82, 31.42], [-1.81, 5.89, 31.44], [-3.26, 5.89, 29.44], [-1.92, 3.86, 29.4], [0.86, 3.86, 29.4], [-0.53, 3.86, 27.39], [0.84, 5.89, 27.39], [3.57, 9.96, 27.39], [-3.26, 5.89, 25.4], [-1.92, 3.86, 25.39], [0.86, 3.86, 25.39], [-0.53, 3.86, 23.37], [0.83, 5.9, 23.32], [-1.91, 5.89, 23.32], [-3.3, 5.83, 21.19], [-2.12, 3.82, 21.71], [1.0, 3.89, 21.64]], "relaxed_positions_A": [[0.0, 13.08, 6.96], [0.0, 9.31, 7.4], [-3.65, 6.69, 8.07], [1.82, 11.33, 8.24], [1.83, 8.61, 8.9], [0.0, 13.26, 9.29], [-0.0, 11.06, 10.21], [-3.65, 7.72, 10.63], [1.82, 13.17, 11.28], [1.82, 9.61, 11.55], [0.0, 15.04, 12.21], [0.0, 11.67, 12.56], [0.0, 9.47, 13.49], [-3.65, 6.1, 13.86], [1.83, 11.53, 14.49], [-0.0, 16.13, 14.8], [-0.01, 13.42, 15.44], [0.0, 10.09, 15.83], [-3.65, 7.9, 16.76], [1.83, 12.57, 17.12], [1.83, 9.87, 17.77], [-0.02, 14.48, 17.92], [0.05, 11.9, 18.72], [0.03, 8.14, 19.18], [1.83, 4.95, 6.96], [-3.65, 9.31, 7.4], [3.65, 6.69, 8.07], [-1.82, 11.33, 8.24], [-1.82, 8.61, 8.9], [1.83, 5.13, 9.29], [1.82, 2.93, 10.21], [3.65, 7.72, 10.63], [-1.82, 13.17, 11.28], [-1.83, 9.61, 11.55], [1.82, 6.91, 12.21], [1.82, 3.54, 12.56], [-3.65, 9.47, 13.49], [3.65, 6.09, 13.86], [-1.83, 11.53, 14.5], [1.82, 8.0, 14.79], [1.83, 5.28, 15.44], [-3.66, 10.09, 15.86], [3.64, 7.94, 16.78], [-1.82, 12.55, 17.16], [-1.81, 9.85, 17.79], [1.82, 6.37, 17.89], [1.87, 3.75, 18.74], [-3.68, 8.09, 19.08], [-1.82, 4.95, 6.96], [3.65, 9.31, 7.4], [0.0, 6.69, 8.07], [-0.0, 3.2, 8.24], [0.0, 0.48, 8.9], [-1.82, 5.13, 9.29], [-1.82, 2.93, 10.21], [0.0, 7.72, 10.63], [0.0, 5.04, 11.28], [-0.0, 1.48, 11.55], [-1.82, 6.91, 12.21], [-1.82, 3.54, 12.56], [3.65, 9.47, 13.49], [0.0, 6.09, 13.86], [-0.0, 3.4, 14.51], [-1.82, 8.0, 14.8], [-1.82, 5.29, 15.45], [3.66, 10.1, 15.85], [0.01, 7.95, 16.8], [-0.01, 4.41, 17.22], [-0.02, 1.71, 17.85], [-1.8, 6.38, 17.92], [-1.92, 3.77, 18.76], [3.66, 8.08, 19.16], [4.93, 7.9, 30.99], [0.74, 14.0, 31.2], [3.65, 9.93, 31.21], [2.2, 9.94, 29.21], [3.54, 7.91, 29.18], [-4.63, 7.91, 29.18], [4.93, 7.91, 27.17], [0.82, 1.81, 27.16], [3.56, 5.88, 27.16], [2.19, 9.93, 25.25], [3.52, 7.91, 25.23], [-4.6, 7.91, 25.24], [4.96, 7.92, 23.28], [0.79, 1.82, 23.24], [3.61, 9.93, 23.23], [2.21, 9.95, 21.23], [3.37, 7.91, 21.64], [-4.43, 7.88, 21.61], [-0.54, 11.97, 30.99], [0.74, 9.93, 31.2], [3.65, 5.87, 31.21], [2.2, 5.87, 29.21], [-1.94, 11.97, 29.18], [0.85, 11.98, 29.18], [-0.54, 11.97, 27.17], [0.82, 14.01, 27.16], [-1.92, 9.94, 27.16], [2.19, 5.87, 25.25], [-1.96, 11.97, 25.25], [0.88, 11.97, 25.24], [-0.54, 11.97, 23.3], [0.8, 13.99, 23.23], [3.61, 5.88, 23.23], [2.22, 5.86, 21.26], [-2.03, 12.0, 21.56], [0.98, 11.93, 21.6], [-0.54, 7.9, 30.99], [0.74, 5.87, 31.2], [-1.83, 9.93, 31.21], [-3.28, 9.94, 29.21], [-1.94, 7.91, 29.18], [0.85, 7.91, 29.18], [-0.54, 7.91, 27.17], [0.82, 9.94, 27.16], [-1.92, 5.88, 27.16], [-3.28, 9.95, 25.26], [-1.96, 7.91, 25.23], [0.87, 7.91, 25.22], [-0.57, 7.9, 23.25], [0.79, 9.93, 23.23], [-1.88, 9.94, 23.26], [-3.28, 10.0, 21.29], [-2.14, 7.86, 21.59], [1.07, 7.9, 21.67], [-0.54, 3.84, 30.99], [0.74, 1.8, 31.2], [-1.83, 5.87, 31.21], [-3.28, 5.87, 29.21], [-1.94, 3.84, 29.18], [0.85, 3.84, 29.18], [-0.54, 3.84, 27.17], [0.82, 5.88, 27.16], [3.56, 9.94, 27.16], [-3.28, 5.87, 25.25], [-1.97, 3.84, 25.24], [0.87, 3.85, 25.25], [-0.55, 3.85, 23.29], [0.79, 5.88, 23.23], [-1.91, 5.87, 23.22], [-3.34, 5.79, 21.18], [-2.15, 3.83, 21.69], [0.98, 3.89, 21.6]], "largest_force_eV_per_A": 0.097}, "run_times": ["structure search with the learned potential PET-MAD and D3 (144 atoms): 137 s on 16 vCPUs (AMD EPYC).", "r²SCAN+rVV10 relaxation of a slab in our DFT code, 3 runs (72 to 144 atoms): 77 to 514 s each on 16 vCPUs (Intel Xeon).", "r²SCAN+rVV10 single point of a slab in our DFT code, 3 runs (72 to 144 atoms): 28 to 561 s each on 16 vCPUs (Intel Xeon)."]}